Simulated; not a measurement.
{"formula": "Ca2Pt3AgSn4", "space_group": "P-4m2", "property": "Bader charges", "method": {"name": "r²SCAN, with Bader's analysis of the density", "program": "our DFT code", "known_error": "In our tests on over 100 crystals, our DFT code's and VASP's mean charges of an element differed by 0.01 e in the median, and by about 0.3 e at most, in perchlorates, where our DFT code's match a calculation with all the electrons."}, "notes": ["Sites are numbered by element in the order of the structure's list, and are given only where an element's atoms differ by 0.05 e or more.", "A Bader charge is not an oxidation state: in a salt it's usually smaller, and in an alloy it also counts how the atoms share the space.", "Our own script averages the atoms' charges, and gives any maximum of the density on a bond between two like atoms of a non-metal or metalloid to those atoms.", "Electrons between the atoms, as in an electride, count as an atom's unless the density has a maximum there.", "The values leave out spin–orbit coupling."], "values": {"mean_charges_e": {"Ca": 1.47, "Pt": -1.4, "Ag": -0.39, "Sn": 0.42}, "charges_of_unlike_sites_e": {"Pt1": -1.19, "Pt2": -1.51, "Sn1": 0.57, "Sn2": 0.56, "Sn3": 0.27}, "mean_basin_volumes_Å3": {"Ca": 15.2, "Pt": 28.5, "Ag": 21.9, "Sn": 22.3}}, "structure": {"cell": {"a": 4.568, "c": 10.883}, "sites": [["Ca", "2g", 0, 0.5, 0.2453], ["Pt", "1a", 0, 0, 0], ["Pt", "2g", 0, 0.5, 0.6275], ["Ag", "1b", 0.5, 0.5, 0], ["Sn", "1c", 0.5, 0.5, 0.5], ["Sn", "1d", 0, 0, 0.5], ["Sn", "2g", 0, 0.5, 0.8667]], "relaxed_in": "r²SCAN", "starting_structure": "a calculated one from the Alexandria database"}, "ground_state": {"method": "r²SCAN", "program": "our DFT code", "energy_above_hull_meV_per_atom": 67, "magnetic_order": "none"}, "repeats": [{"of": "Bader's analysis", "report": ["The program critic2 divided VASP's r²SCAN density of our DFT code's structure among the atoms by Bader's method.", "Bader charges, in e, as each element's mean: Ca +1.46, Pt −1.41, Ag −0.41 and Sn +0.43.", "Where an element's atoms differ, their charges by site are: Pt1 −1.20, Pt2 −1.51, Sn1 +0.56, Sn2 +0.55 and Sn3 +0.29."]}], "run_times": {"this_property": ["Our DFT code, r²SCAN single point with Bader charges (10 atoms, 384 k-points): 37 s on 4 vCPUs (AMD EPYC)."]}}